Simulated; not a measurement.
{"formula": "NiPS", "space_group": "Pca2_1", "property": "Bader charges", "method": {"name": "r²SCAN, with Bader's analysis of the density", "program": "our DFT code", "known_error": "In our tests on over 100 crystals, our DFT code's and VASP's mean charges of an element differed by 0.01 e in the median, and by about 0.3 e at most, in perchlorates, where our DFT code's match a calculation with all the electrons."}, "notes": ["A Bader charge is not an oxidation state: in a salt it's usually smaller, and in an alloy it also counts how the atoms share the space.", "Our own script averages the atoms' charges, and gives any maximum of the density on a bond between two like atoms of a non-metal or metalloid to those atoms.", "Electrons between the atoms, as in an electride, count as an atom's unless the density has a maximum there.", "The remaining notes are on the crystal's structure and ground state.", "r²SCAN can give a metal moments that are too large, or that the real one lacks, and can choose the wrong order."], "caution": "The crystal's structure or ground state is in some doubt; see the notes after the results.", "structure": {"cell": {"a": 5.547, "b": 5.594, "c": 5.508}, "sites": [["Ni", "4a", 0.0037, 0.2429, 0], ["P", "4a", 0.1115, 0.1337, 0.3868], ["S", "4a", 0.1086, 0.6416, 0.1065]], "relaxed_in": "r²SCAN", "starting_structure": "a calculated one from the Alexandria database"}, "values": {"mean_charges_e": {"Ni": 0.47, "P": 0.19, "S": -0.66}, "mean_basin_volumes_Å3": {"Ni": 10.3, "P": 15.0, "S": 17.4}}, "ground_state": {"method": "r²SCAN", "program": "our DFT code", "energy_above_hull_meV_per_atom": 28, "magnetic_order": "antiferromagnetic", "kind_of_order_is_decided_in_this_method": false}, "notes_on_the_results": {"notes": ["The remaining notes are on the crystal's structure and ground state.", "The crystal lies 28 meV per atom above another structure of this formula, one built by analogy with a form of PdPS, in space group Pbcn.", "The magnetic order is undecided, since the lowest states are too close to rank with confidence."]}, "run_times": {"this_property": ["Our DFT code, r²SCAN single point with Bader charges (24 atoms, 294 k-points, spin-polarised): 2.0 min on 16 vCPUs (Intel Xeon)."]}}